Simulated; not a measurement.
{"material": "amorphous As₂₈Sb₆Te₅₂Se₁₄", "nominal_atomic_percent": {"As": 28.0, "Sb": 6.0, "Se": 14.0, "Te": 52.0}, "how_its_cells_were_made": "A learned potential (a NEP) cooled 6 melts of about 100 atoms (starting temperature 1200 K) at 0.7 K/ps, under 0.3 GPa, and another, PET-MAD, annealed them. VASP, in r²SCAN+rVV10 without spin, then relaxed each glass's atoms and volume at 0 K. The melts were cooled under a load, which was chosen to bring six trial glasses near their measured densities. So fast a quench leaves more disorder than a real glass has, and the composition may really crystallise or unmix.", "cells": 6, "density": {"method": "The volume that VASP's r²SCAN+rVV10 gave after the learned potential's quench.", "known_error": "It was about 4% under the measured density in 32 chalcogenide glasses and films.", "g_per_cm3": 5.26}, "thermal_conductivity": {"method": "Calculated by the harmonic theory of Allen and Feldman, in r²SCAN+rVV10 without spin, by our plane-wave PAW DFT code. That relaxed each cell's atoms again at its volume, to 0.003 eV/Å, and found its force constants by perturbation theory, at 300 eV and Γ. They were interpolated to 4×4×4 wavevectors, with the long-ranged forces of the Born charges. Those forces are left out in cells 1 and 5, and the levels there are smeared by 0.05 eV. A mode's diffusivity sums its couplings to the others by the heat flux, and we gave that sum's delta function a Gaussian's standard deviation of 0.29 to 0.3 meV, which is four spacings of the lower half of the modes. The modes have Bose–Einstein statistics, and the structure is frozen at every temperature. Anharmonicity, the long free paths of sound waves, any electrons' heat and a film's interfaces are left out.", "known_error": "It usually reads low, and it failed its check on changes. For about 35 chalcogenide glasses and films at room temperature, it gave a median of about 0.75 of the measured value, and 0.6 to 1.15 for eight in ten. Most bulk selenides read about 0.7, as did Ge₂Sb₂Te₅, the best-measured film, while one laboratory's films and two Te-rich glasses mostly read high. It followed the changes among bulk Ge–Ga–Se glasses, but among like tellurides it did worse than assuming none. Other temperatures are unchecked, and many such glasses soften or crystallise below 600 K.", "numerical_tests": "In tests on about ten chalcogenide cells, another k-point moved the value at 300 K by up to 4%, and the recommended 500 eV by about 1% at most. Leaving out the Born charges' forces lowered it by 2 to 6%. VASP's force constants, with our own sum, gave 7% more in one cell. Twice the atoms moved GeSe₂'s by −1 ± 3%.", "cautions": ["Some of these results are doubtful; see the notes after them."], "at_300_k_w_per_m_k": 0.135, "its_standard_error_over_the_cells": 0.003, "by_cell_at_300_k_w_per_m_k": {"1": 0.137, "2": 0.137, "3": 0.131, "4": 0.124, "5": 0.14, "6": 0.141}, "thermal_diffusivity_at_300_k_mm2_per_s": 0.112, "by_temperature_w_per_m_k": {"100 K": 0.128, "150 K": 0.132, "200 K": 0.134, "250 K": 0.134, "300 K": 0.135, "400 K": 0.135, "500 K": 0.136, "600 K": 0.136}, "notes_on_the_results": {"cautions": ["In cells 1, 2, 5 and 6, some interpolated modes away from Γ are imaginary, and are left out.", "In cell 3, halving or doubling the Gaussian changes the value at 300 K by 12%.", "In cell 3, halving or doubling the Gaussian changes the value at 100 K by 14%.", "Cell 1: Its response to a field was very uneven, or off by over 10% by the program's estimate, so it was run again without the field."]}}, "minimum_thermal_conductivity": {"method": "Cahill and Pohl's formula, for comparison, with the speeds of sound from Voigt's averages of VASP's r²SCAN+rVV10 elastic constants. For those a learned potential proposed how the ions follow a strain.", "known_error": "It reads high. For about 35 chalcogenides, the value at 300 K was a median 1.3 times the measured one, and 1.1 to 2.1 for eight in ten. Such cells' Young's moduli average about 14% under the measured ones, so the speeds are probably a little low.", "longitudinal_and_transverse_speeds_km_per_s": [2.15, 1.13], "at_300_k_w_per_m_k": 0.23, "at_high_temperature_w_per_m_k": 0.24}, "thermodynamics": {"method": "Our harmonic sums over the same r²SCAN+rVV10 modes of our DFT code, at constant volume.", "known_error": "They weren't checked against measurements. They leave out anharmonicity, expansion, the glass transition and the configurational entropy.", "heat_capacity_j_per_g_k": {"100 K": 0.186, "150 K": 0.21, "200 K": 0.22, "250 K": 0.225, "300 K": 0.228, "400 K": 0.232, "500 K": 0.233, "600 K": 0.234}, "vibrational_entropy_at_300_k_j_per_k_and_mole_of_atoms": 47.4, "zero_point_energy_mev_per_atom": 20.4}, "vibrations": {"method": "Our sums over the same harmonic r²SCAN+rVV10 modes and Allen–Feldman diffusivities of our DFT code, with the cells pooled. A participation ratio is 1 where all atoms share a mode's energy equally.", "known_error": "They weren't checked against measurements. In four cells of various glasses, VASP's wavenumbers agreed within about 5 cm⁻¹ (root mean square). So small a cell describes the lowest band poorly, and overstates a localised mode's participation ratio.", "columns": ["per cent of the modes", "their mean diffusivity in mm²/s", "per cent of the conductivity at 300 K", "their mean participation ratio at Γ", "per cent of the infrared intensity at Γ, by the Born charges of cells 2, 3, 4 and 6"], "by_wavenumber_per_cm": {"0 to 20": [4.0, 0.462, 16.9, 0.4, 1.2], "20 to 40": [12.4, 0.253, 28.8, 0.46, 4.6], "40 to 60": [14.7, 0.178, 24.0, 0.46, 7.9], "60 to 80": [13.9, 0.127, 16.0, 0.43, 9.1], "80 to 100": [10.1, 0.076, 7.0, 0.32, 9.9], "100 to 120": [5.9, 0.038, 2.0, 0.19, 9.8], "120 to 140": [4.1, 0.023, 0.8, 0.1, 9.9], "140 to 160": [5.4, 0.021, 1.0, 0.09, 9.8], "160 to 180": [7.2, 0.02, 1.2, 0.11, 10.4], "180 to 200": [8.2, 0.018, 1.3, 0.11, 9.9], "200 to 220": [6.7, 0.013, 0.7, 0.09, 8.0], "220 to 240": [3.4, 0.006, 0.2, 0.05, 4.8], "240 to 260": [3.3, 0.003, 0.1, 0.04, 3.9], "260 to 280": [0.7, 0.003, 0.0, 0.03, 0.9]}}, "dielectric_response": {"method": "Perturbation theory in r²SCAN+rVV10 by our DFT code, on one shifted k-point, with the ions' part from the harmonic modes at Γ. One soft mode can dominate that part in a cell, so these are medians over cells 2, 3, 4 and 6.", "known_error": "These weren't checked against measurements, and defect levels in a quenched cell's gap can inflate them. In 99 chalcogenide cells the electronic constant was a median 6% above that of a method in VASP, and the static one 9%. In cells 2, 3, 4 and 6, the program warned that the k-points may be too few for this response.", "electronic_dielectric_constant": 14.4, "static_dielectric_constant": 30.1, "mean_born_charges_e": {"As": 1.05, "Sb": 3.28, "Se": -1.56, "Te": -0.57}}, "run_times": ["r²SCAN+rVV10 relaxation, perturbation theory with a field and Allen–Feldman sums in our DFT code, 5 runs (100 atoms): 3,015 to 4,007 s each on 16 vCPUs (AMD EPYC, Intel Xeon).", "r²SCAN+rVV10 relaxation, perturbation theory and Allen–Feldman sums in our DFT code, 2 runs (100 atoms): 2,992 to 3,836 s each on 16 vCPUs (AMD EPYC, Intel Xeon)."]}